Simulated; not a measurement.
{"formula": "Mg3Zn2Ga", "space_group": "Cmmm", "property": "relaxed structure and formation energy", "method": {"name": "r²SCAN", "program": "dft", "known_error": "On alloys and other crystals with few anions or none in our tests, it missed measured formation enthalpies by 0.05 eV per atom and volumes by 1.5% on average. Its competing phases and elements may have used any of our builds. Put on one zero, their energies agreed within 0.13 meV per atom in nine of ten, but about one magnetic run in fifty ended in another state."}, "notes": ["DFT took every step of the relaxation. No distortion of lower symmetry was looked for, except any that an order of spins or orbitals brings, so the crystal may be unstable against one.", "The hull is built from a list of measured and predicted phases of these elements, in the same method. Most of those were relaxed by a learned potential and then loosely by DFT, which in a few left the potential's cell as it was.", "The states at the Fermi level are averaged over about 0.1 eV.", "A label such as Mg1 counts that element's sites, in the structure's order.", "The formation energy is relative to hcp Mg, hcp Zn and α-Ga.", "Our list of phases has no other structure of this formula, so none was compared."], "caution": "Some of these results are doubtful; see the notes after them.", "values": {"formation_energy_eV_per_atom": -0.082, "energy_above_hull_meV_per_atom": 77, "cohesive_energy_eV_per_atom": 1.9, "band_gap_eV": 0.0, "states_at_fermi_level_per_eV_per_atom": 0.32, "unenhanced_sommerfeld_coefficient_mJ_per_K2_per_mol_of_atoms": 0.74, "density_g_per_cm3": 4.26, "volume_Å3_per_atom": 17.78, "magnetic_order": "none", "dimensions_of_bonding": 3, "is_polar": false, "nearest_neighbours_Å": {"Mg–Zn": 2.82, "Mg–Ga": 2.85}, "neighbours": {"Mg1": "4 Ga at 2.85 Å, 4 Zn at 2.87 Å and 4 Mg at 3.21 Å", "Mg2": "6 Zn (2 at 2.82 and 4 at 2.85 Å), 2 Ga at 2.87 Å and 4 Mg (2 at 3.17 and 2 at 3.21 Å)", "Zn": "8 Mg (2 at 2.82, 4 at 2.85 and 2 at 2.87 Å), 2 Zn at 3.17 Å and 2 Ga at 3.21 Å", "Ga": "8 Mg (4 at 2.85 and 4 at 2.87 Å) and 4 Zn at 3.21 Å"}, "shortest_distances_of_other_pairs_Å": {"Ga–Ga": 3.48}, "lowest_mixture_of_other_formulas": [{"formula": "Mg2Ga", "space_group": "P-62c", "share_of_atoms": 0.5, "formation_energy_eV_per_atom": -0.154, "structure_is_from": "the Materials Project"}, {"formula": "MgZn2", "space_group": "P6_3/mmc", "share_of_atoms": 0.5, "formation_energy_eV_per_atom": -0.165, "structure_is_from": "the Materials Project"}], "energy_above_that_mixture_meV_per_atom": 77}, "structure": {"cell": {"a": 4.517, "b": 13.568, "c": 3.482}, "sites": [["Mg", "2a", 0, 0, 0], ["Mg", "4i", 0, 0.3321, 0], ["Zn", "4j", 0, 0.1682, 0.5], ["Ga", "2c", 0.5, 0, 0.5]], "relaxed_in": "r²SCAN", "before_relaxation": {"source": "a calculated one from the Alexandria database", "space_group": "Cmmm", "cell": {"a": 4.336, "b": 13.093, "c": 3.908}, "sites": [["Mg", "2a", 0, 0, 0], ["Mg", "4i", 0, 0.3327, 0], ["Zn", "4j", 0, 0.1709, 0.5], ["Ga", "2c", 0.5, 0, 0.5]]}}, "notes_on_the_results": {"notes": ["Started from a learned potential's guess instead, DFT relaxes the crystal into another form, which isn't clearly lower.", "No lower state came from starting with parallel spins."]}, "run_times": {"relaxation_and_ground_state": ["The learned potential PET-MAD, first guess at the structure, which DFT may not use (6 atoms): 16 s on 4 vCPUs (AMD EPYC).", "r²SCAN single point, 10 runs (6 atoms): from 7 s (280 k-points, light settings) to 13 s (864 k-points) on 4 vCPUs, summing to 1.8 min.", "r²SCAN relaxation, 3 runs (6 atoms): from 10 s (120 k-points, 5 steps) to 32 s (336 k-points, 13 steps) on 4 vCPUs, summing to 62 s.", "r²SCAN relaxation, 2 runs (6 atoms, 864 k-points): 10 s (4 steps) and 14 s (11 steps) on 16 vCPUs (AMD EPYC).", "r²SCAN single point with band energies (6 atoms, 384 k-points, bands at 318 k-points): 6 s on 16 vCPUs (AMD EPYC).", "Together these used 21 vCPU-minutes."]}}